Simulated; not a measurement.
{"series": "Quadrupole couplings: perfect cells of amorphous In–Zn oxide (In:Zn = 1:3)", "what_changes": "the cell, or the atom", "about": "These values are gathered from the members' own records, and the series may have further members that aren't given here. A pair of members is compared in the methods that have both. The methods disagree on it if two put it in opposite orders, each by more than any stated margin, and it's otherwise too close to tell if one is within that margin. Signs are counted likewise. A percentage is null where the mean size is within the margin. Agreement between methods doesn't show that they're right.", "quantities": [{"quantity": "the mean size of ¹¹⁵In's C_Q over a cell's atoms, in MHz", "methods_and_checks": ["Plane-wave PAW DFT in VASP 6.6.1, with the potentials In_d, Ga_d_GW, Zn, O and H, at 450 eV, in a periodic amorphous cell of about 72 metal atoms, made self-consistent at the one k-point (¼, ¼, ¼). Each run begins with a rough one in PBEsol, which in a charged cell gives a BRMIX warning, as it starts from neutral atoms. Every run is a single point at a structure that r²SCAN relaxed in our DFT code, in a cell that a learned potential had quenched. r²SCAN and LAK are meta-GGAs, and HSE06 is a screened hybrid. A quadrupole coupling, as NMR sees it, is C_Q = eQV_zz/h, where V_zz is the largest principal value in size of the electric field gradient at the nucleus, with the atoms at rest and no spin. η is that tensor's asymmetry, from 0 to 1, and near 1 the sign of C_Q means little. Q is 2.85783 for ²H, −25.58 for ¹⁷O, 772 for ¹¹⁵In, 107 for ⁷¹Ga and 122 for ⁶⁷Zn, in mb (Pyykkö, Mol. Phys. 116, 1328, 2018), the last good to 8%. The cores are frozen, so their polarisation is left out. Semicore r²SCAN frees the s and p shells under the metals' d shells, with their _sv_GW potentials at 520 eV. In, Ga and Zn count as bonded to O within 2.65, 2.35 and 2.5 Å, and to H within 2.45, 2.2 and 2.25, and H to O within 1.3. Against PySCF's r²SCAN with all electrons in 11 small molecules, the gradients at In, Ga and Zn were on average 10 to 12% too small with the usual potentials, and 2 to 4% with semicore ones, which free the next s and p shells. With either they were about 4% too small at O, and 3% too large at H. In four cells of amorphous InGaZnO₄, semicore potentials raised In's by 10%, Ga's by 9% and Zn's by 4%. No value here is corrected for that. In five defects' cells with the usual potentials, a cutoff of 600 eV or four k-points moved an element's in r²SCAN by under 1% on average. No larger cell was tried, and no second code has repeated a film. Against seven measured couplings of Zn, Ga and O in crystalline oxides and hydroxides, r²SCAN's median miss was 20%, which misses our bar of 15%, LAK's 20% and HSE06's 18%. r²SCAN's were 20 to 26% too small at three Ga, 43% at the one Zn, and up to 17% too large at three O. With semicore potentials, which we tried afterwards, its median miss was 18%. We found none at In or H, or in a film."], "members": [{"member": "cell 1", "r²SCAN": 200.0, "LAK": 198.0, "HSE06": 210.0, "semicore r²SCAN": 220.0}, {"member": "cell 2", "r²SCAN": 191.0, "LAK": 189.0, "HSE06": 202.0, "semicore r²SCAN": 209.0}, {"member": "cell 3", "r²SCAN": 184.0, "LAK": 183.0, "HSE06": 194.0, "semicore r²SCAN": 202.0}, {"member": "cell 4", "r²SCAN": 179.0, "LAK": 178.0, "HSE06": 189.0, "semicore r²SCAN": 193.0}, {"member": "cell 5", "r²SCAN": 199.0, "LAK": 197.0, "HSE06": 210.0, "semicore r²SCAN": 214.0}, {"member": "cell 6", "r²SCAN": 185.0, "LAK": 183.0, "HSE06": 195.0, "semicore r²SCAN": 202.0}, {"member": "cell 7", "r²SCAN": 183.0, "LAK": 182.0, "HSE06": 193.0, "semicore r²SCAN": 202.0}], "agreement": {"margin": 2.0, "all methods": {"on_each_member's_sign": {"agree": 7, "disagree": 0}, "on_each_pair's_order": {"agree": 17, "disagree": 0, "too_close_to_tell": 4}}, "LAK against r²SCAN": {"on_each_member's_sign": {"agree": 7, "disagree": 0}, "on_each_pair's_order": {"agree": 17, "disagree": 0, "too_close_to_tell": 4}, "mean_difference": -1.57, "mean_absolute_difference_as_percent_of_the_mean_size": 0.8, "mean_absolute_difference_in_changes_between_members_as_percent_of_their_mean_size": 5.9}, "HSE06 against r²SCAN": {"on_each_member's_sign": {"agree": 7, "disagree": 0}, "on_each_pair's_order": {"agree": 17, "disagree": 0, "too_close_to_tell": 4}, "mean_difference": 10.3, "mean_absolute_difference_as_percent_of_the_mean_size": 5.5, "mean_absolute_difference_in_changes_between_members_as_percent_of_their_mean_size": 4.9}, "semicore r²SCAN against r²SCAN": {"on_each_member's_sign": {"agree": 7, "disagree": 0}, "on_each_pair's_order": {"agree": 17, "disagree": 0, "too_close_to_tell": 4}, "mean_difference": 17.3, "mean_absolute_difference_as_percent_of_the_mean_size": 9.2, "mean_absolute_difference_in_changes_between_members_as_percent_of_their_mean_size": 26.5}}}, {"quantity": "the mean size of ⁶⁷Zn's C_Q over a cell's atoms, in MHz", "methods_and_checks": ["Plane-wave PAW DFT in VASP 6.6.1, with the potentials In_d, Ga_d_GW, Zn, O and H, at 450 eV, in a periodic amorphous cell of about 72 metal atoms, made self-consistent at the one k-point (¼, ¼, ¼). Each run begins with a rough one in PBEsol, which in a charged cell gives a BRMIX warning, as it starts from neutral atoms. Every run is a single point at a structure that r²SCAN relaxed in our DFT code, in a cell that a learned potential had quenched. r²SCAN and LAK are meta-GGAs, and HSE06 is a screened hybrid. A quadrupole coupling, as NMR sees it, is C_Q = eQV_zz/h, where V_zz is the largest principal value in size of the electric field gradient at the nucleus, with the atoms at rest and no spin. η is that tensor's asymmetry, from 0 to 1, and near 1 the sign of C_Q means little. Q is 2.85783 for ²H, −25.58 for ¹⁷O, 772 for ¹¹⁵In, 107 for ⁷¹Ga and 122 for ⁶⁷Zn, in mb (Pyykkö, Mol. Phys. 116, 1328, 2018), the last good to 8%. The cores are frozen, so their polarisation is left out. Semicore r²SCAN frees the s and p shells under the metals' d shells, with their _sv_GW potentials at 520 eV. In, Ga and Zn count as bonded to O within 2.65, 2.35 and 2.5 Å, and to H within 2.45, 2.2 and 2.25, and H to O within 1.3. Against PySCF's r²SCAN with all electrons in 11 small molecules, the gradients at In, Ga and Zn were on average 10 to 12% too small with the usual potentials, and 2 to 4% with semicore ones, which free the next s and p shells. With either they were about 4% too small at O, and 3% too large at H. In four cells of amorphous InGaZnO₄, semicore potentials raised In's by 10%, Ga's by 9% and Zn's by 4%. No value here is corrected for that. In five defects' cells with the usual potentials, a cutoff of 600 eV or four k-points moved an element's in r²SCAN by under 1% on average. No larger cell was tried, and no second code has repeated a film. Against seven measured couplings of Zn, Ga and O in crystalline oxides and hydroxides, r²SCAN's median miss was 20%, which misses our bar of 15%, LAK's 20% and HSE06's 18%. r²SCAN's were 20 to 26% too small at three Ga, 43% at the one Zn, and up to 17% too large at three O. With semicore potentials, which we tried afterwards, its median miss was 18%. We found none at In or H, or in a film."], "members": [{"member": "cell 1", "r²SCAN": 20.8, "LAK": 21.2, "HSE06": 21.3, "semicore r²SCAN": 21.6}, {"member": "cell 2", "r²SCAN": 19.7, "LAK": 20.1, "HSE06": 20.2, "semicore r²SCAN": 20.4}, {"member": "cell 3", "r²SCAN": 21.1, "LAK": 21.5, "HSE06": 21.7, "semicore r²SCAN": 21.8}, {"member": "cell 4", "r²SCAN": 20.7, "LAK": 21.1, "HSE06": 21.3, "semicore r²SCAN": 21.5}, {"member": "cell 5", "r²SCAN": 20.5, "LAK": 20.9, "HSE06": 21.0, "semicore r²SCAN": 21.3}, {"member": "cell 6", "r²SCAN": 21.4, "LAK": 21.8, "HSE06": 22.0, "semicore r²SCAN": 22.1}, {"member": "cell 7", "r²SCAN": 18.9, "LAK": 19.3, "HSE06": 19.4, "semicore r²SCAN": 19.5}], "agreement": {"margin": 0.2, "all methods": {"on_each_member's_sign": {"agree": 7, "disagree": 0}, "on_each_pair's_order": {"agree": 18, "disagree": 0, "too_close_to_tell": 3}}, "LAK against r²SCAN": {"on_each_member's_sign": {"agree": 7, "disagree": 0}, "on_each_pair's_order": {"agree": 19, "disagree": 0, "too_close_to_tell": 2}, "mean_difference": 0.4, "mean_absolute_difference_as_percent_of_the_mean_size": 2.0, "mean_absolute_difference_in_changes_between_members_as_percent_of_their_mean_size": 0.0}, "HSE06 against r²SCAN": {"on_each_member's_sign": {"agree": 7, "disagree": 0}, "on_each_pair's_order": {"agree": 19, "disagree": 0, "too_close_to_tell": 2}, "mean_difference": 0.543, "mean_absolute_difference_as_percent_of_the_mean_size": 2.7, "mean_absolute_difference_in_changes_between_members_as_percent_of_their_mean_size": 5.7}, "semicore r²SCAN against r²SCAN": {"on_each_member's_sign": {"agree": 7, "disagree": 0}, "on_each_pair's_order": {"agree": 18, "disagree": 0, "too_close_to_tell": 3}, "mean_difference": 0.729, "mean_absolute_difference_as_percent_of_the_mean_size": 3.6, "mean_absolute_difference_in_changes_between_members_as_percent_of_their_mean_size": 8.5}}}, {"quantity": "the mean size of ¹⁷O's C_Q over a cell's atoms, in MHz", "methods_and_checks": ["Plane-wave PAW DFT in VASP 6.6.1, with the potentials In_d, Ga_d_GW, Zn, O and H, at 450 eV, in a periodic amorphous cell of about 72 metal atoms, made self-consistent at the one k-point (¼, ¼, ¼). Each run begins with a rough one in PBEsol, which in a charged cell gives a BRMIX warning, as it starts from neutral atoms. Every run is a single point at a structure that r²SCAN relaxed in our DFT code, in a cell that a learned potential had quenched. r²SCAN and LAK are meta-GGAs, and HSE06 is a screened hybrid. A quadrupole coupling, as NMR sees it, is C_Q = eQV_zz/h, where V_zz is the largest principal value in size of the electric field gradient at the nucleus, with the atoms at rest and no spin. η is that tensor's asymmetry, from 0 to 1, and near 1 the sign of C_Q means little. Q is 2.85783 for ²H, −25.58 for ¹⁷O, 772 for ¹¹⁵In, 107 for ⁷¹Ga and 122 for ⁶⁷Zn, in mb (Pyykkö, Mol. Phys. 116, 1328, 2018), the last good to 8%. The cores are frozen, so their polarisation is left out. Semicore r²SCAN frees the s and p shells under the metals' d shells, with their _sv_GW potentials at 520 eV. In, Ga and Zn count as bonded to O within 2.65, 2.35 and 2.5 Å, and to H within 2.45, 2.2 and 2.25, and H to O within 1.3. Against PySCF's r²SCAN with all electrons in 11 small molecules, the gradients at In, Ga and Zn were on average 10 to 12% too small with the usual potentials, and 2 to 4% with semicore ones, which free the next s and p shells. With either they were about 4% too small at O, and 3% too large at H. In four cells of amorphous InGaZnO₄, semicore potentials raised In's by 10%, Ga's by 9% and Zn's by 4%. No value here is corrected for that. In five defects' cells with the usual potentials, a cutoff of 600 eV or four k-points moved an element's in r²SCAN by under 1% on average. No larger cell was tried, and no second code has repeated a film. Against seven measured couplings of Zn, Ga and O in crystalline oxides and hydroxides, r²SCAN's median miss was 20%, which misses our bar of 15%, LAK's 20% and HSE06's 18%. r²SCAN's were 20 to 26% too small at three Ga, 43% at the one Zn, and up to 17% too large at three O. With semicore potentials, which we tried afterwards, its median miss was 18%. We found none at In or H, or in a film."], "members": [{"member": "cell 1", "r²SCAN": 2.58, "LAK": 2.44, "HSE06": 2.69, "semicore r²SCAN": 2.57}, {"member": "cell 2", "r²SCAN": 2.33, "LAK": 2.21, "HSE06": 2.43, "semicore r²SCAN": 2.32}, {"member": "cell 3", "r²SCAN": 2.34, "LAK": 2.21, "HSE06": 2.45, "semicore r²SCAN": 2.33}, {"member": "cell 4", "r²SCAN": 2.38, "LAK": 2.25, "HSE06": 2.49, "semicore r²SCAN": 2.37}, {"member": "cell 5", "r²SCAN": 2.38, "LAK": 2.25, "HSE06": 2.48, "semicore r²SCAN": 2.36}, {"member": "cell 6", "r²SCAN": 2.52, "LAK": 2.38, "HSE06": 2.64, "semicore r²SCAN": 2.52}, {"member": "cell 7", "r²SCAN": 2.56, "LAK": 2.42, "HSE06": 2.68, "semicore r²SCAN": 2.55}], "agreement": {"margin": 0.02, "all methods": {"on_each_member's_sign": {"agree": 7, "disagree": 0}, "on_each_pair's_order": {"agree": 18, "disagree": 0, "too_close_to_tell": 3}}, "LAK against r²SCAN": {"on_each_member's_sign": {"agree": 7, "disagree": 0}, "on_each_pair's_order": {"agree": 18, "disagree": 0, "too_close_to_tell": 3}, "mean_difference": -0.133, "mean_absolute_difference_as_percent_of_the_mean_size": 5.4, "mean_absolute_difference_in_changes_between_members_as_percent_of_their_mean_size": 6.8}, "HSE06 against r²SCAN": {"on_each_member's_sign": {"agree": 7, "disagree": 0}, "on_each_pair's_order": {"agree": 18, "disagree": 0, "too_close_to_tell": 3}, "mean_difference": 0.11, "mean_absolute_difference_as_percent_of_the_mean_size": 4.5, "mean_absolute_difference_in_changes_between_members_as_percent_of_their_mean_size": 7.5}, "semicore r²SCAN against r²SCAN": {"on_each_member's_sign": {"agree": 7, "disagree": 0}, "on_each_pair's_order": {"agree": 18, "disagree": 0, "too_close_to_tell": 3}, "mean_difference": -0.01, "mean_absolute_difference_as_percent_of_the_mean_size": 0.4, "mean_absolute_difference_in_changes_between_members_as_percent_of_their_mean_size": 4.5}}}]}